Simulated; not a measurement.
{"material": "amorphous In₆₆Zn₃₄ oxide", "nominal_atomic_percent": {"In": 28.33, "O": 57.08, "Zn": 14.59}, "how_its_cells_were_made": "The learned potential PET-MAD-S 1.6 cooled 6 melts of about 99 atoms (starting temperature 3200 to 3600 K) at 70 to 230 K/ps, with its pressure corrected to DFT's, to 45% of their starting temperature, and then to 300 K in a few ps. VASP, in r²SCAN+rVV10 without spin, then relaxed each glass's atoms and volume at 0 K. Springs kept the hot anions from pairing. So fast a quench leaves more disorder than a real glass has, and the composition may really crystallise or unmix.", "cell": "Number 5 of 6. One cell's values scatter about the glass's.", "atoms_in_the_cell": {"In": 28, "O": 56, "Zn": 14}, "structure": {"method": "A learned potential's quench, last relaxed in r²SCAN+rVV10 by our DFT code.", "cubic_cell_side_angstrom": 10.887, "positions_angstrom": {"In": [[10.58, 5.07, 0.37], [3.52, 0.57, 7.85], [3.81, 1.22, 0.28], [4.28, 7.03, 6.62], [9.43, 2.13, 1.41], [6.65, 0.11, 10.34], [7.33, 8.06, 4.24], [0.44, 1.75, 6.3], [7.09, 8.28, 7.68], [8.5, 1.99, 4.97], [2.02, 6.58, 9.69], [1.12, 9.98, 0.73], [1.07, 2.75, 9.6], [6.3, 3.72, 10.5], [5.44, 0.38, 4.95], [7.78, 5.27, 2.47], [1.14, 6.32, 6.16], [2.68, 9.73, 5.33], [3.24, 3.98, 7.24], [4.93, 9.65, 2.16], [7.54, 7.54, 0.23], [4.15, 8.9, 10.01], [0.76, 4.01, 3.84], [10.19, 9.16, 5.32], [4.85, 6.28, 1.78], [4.06, 4.18, 4.16], [2.01, 7.38, 3.18], [6.2, 2.91, 7.3]], "O": [[2.73, 7.61, 5.4], [2.66, 5.96, 7.73], [3.02, 5.21, 2.56], [3.98, 7.89, 2.77], [5.66, 0.66, 1.27], [5.18, 7.71, 8.41], [0.23, 10.33, 9.79], [6.96, 2.28, 9.15], [1.47, 1.9, 4.33], [9.12, 6.28, 1.21], [3.8, 6.8, 10.77], [8.11, 1.39, 3.0], [8.1, 7.14, 9.07], [2.27, 4.41, 5.29], [3.2, 10.06, 0.78], [0.11, 8.2, 7.0], [5.93, 9.0, 0.24], [8.53, 0.91, 10.82], [4.68, 3.17, 0.73], [6.28, 5.76, 0.13], [4.77, 4.99, 6.01], [0.53, 6.2, 4.09], [7.59, 3.46, 1.35], [5.8, 4.93, 3.26], [4.43, 10.1, 6.44], [10.5, 3.84, 2.12], [2.35, 2.05, 1.57], [0.93, 8.02, 1.48], [6.51, 9.93, 3.6], [1.06, 9.42, 4.08], [10.08, 3.16, 10.34], [7.51, 3.77, 5.96], [2.41, 8.56, 8.99], [0.01, 6.61, 9.91], [8.26, 5.97, 4.4], [10.03, 0.41, 5.11], [6.98, 1.1, 6.15], [4.78, 0.02, 9.42], [10.13, 3.28, 5.12], [8.23, 9.17, 6.16], [2.54, 1.39, 9.54], [4.9, 2.24, 3.82], [6.77, 7.25, 2.31], [8.74, 9.15, 0.89], [9.18, 8.78, 3.53], [1.69, 10.88, 6.87], [5.09, 4.28, 8.68], [1.4, 3.06, 7.61], [10.65, 0.35, 1.8], [9.6, 1.45, 7.56], [3.76, 10.65, 3.74], [10.35, 5.53, 7.09], [1.72, 4.53, 10.59], [7.76, 10.02, 8.81], [6.24, 7.31, 5.89], [4.3, 2.19, 6.8]], "Zn": [[6.54, 5.36, 5.21], [8.35, 10.34, 2.51], [5.1, 6.05, 9.44], [9.31, 10.06, 10.16], [0.94, 9.53, 8.2], [8.92, 2.03, 9.21], [2.88, 3.89, 1.13], [9.97, 7.91, 1.98], [8.37, 0.02, 7.14], [9.19, 4.9, 5.79], [0.43, 0.42, 3.56], [9.85, 6.89, 8.32], [6.21, 2.28, 2.29], [3.06, 1.5, 3.26]]}}, "density": {"method": "The volume that VASP's r²SCAN+rVV10 gave after the learned potential's quench.", "known_error": "It was 4% from the measured density (root mean square) in 45 oxide glasses and dense films.", "g_per_cm3": 6.47}, "thermal_conductivity": {"method": "Calculated by the harmonic theory of Allen and Feldman, in r²SCAN+rVV10 without spin, by our plane-wave PAW DFT code. That relaxed the cell's atoms again at its volume, to 0.003 eV/Å, and found its force constants by perturbation theory, at 500 eV and Γ. They were interpolated to 4×4×4 wavevectors, with the long-ranged forces of the Born charges. A mode's diffusivity sums its couplings to the others by the heat flux, and we gave that sum's delta function a Gaussian's standard deviation of 1 meV, which is four spacings of the lower half of the modes. The modes have Bose–Einstein statistics, and the structure is frozen at every temperature. Anharmonicity, the long free paths of sound waves, any electrons' heat and a film's interfaces are left out.", "known_error": "It usually reads low, and it failed its check on films. For about 55 bulk oxide glasses at room temperature, it gave a median 0.8 of the measured value, and 0.65 to 1.1 for eight in ten. About a quarter of those were measured as diffusivities, which we multiplied by our own heat capacities. For 19 oxide and nitride films the median was 0.8 too, but that range was 0.5 to 1.6, and it predicted the changes between one laboratory's films no better than assuming none. In–Zn and In–Ga–Zn oxides read 0.45 to 0.75, and no oxide of Hf or Zr could be checked. Other temperatures are nearly unchecked, and the cold values can be much lower still, as Si₃N₄'s was at 100 K.", "at_300_k_w_per_m_k": 0.752, "along_x_y_and_z_at_300_k_w_per_m_k": [0.825, 0.708, 0.724], "by_temperature_w_per_m_k": {"100 K": 0.444, "150 K": 0.569, "200 K": 0.654, "250 K": 0.713, "300 K": 0.752, "400 K": 0.8, "500 K": 0.825, "600 K": 0.84}}, "dielectric_response": {"method": "Perturbation theory in r²SCAN+rVV10 by our DFT code, on a shifted 2×2×2 mesh, with the ions' part from the harmonic modes at Γ. One soft mode can dominate that part in a cell.", "known_error": "These weren't themselves checked against measurements. In 356 oxide cells both constants were a median 2% above those of a method in VASP, whose static constant erred by about 25% against measured oxides. That one was 1.6 to 1.8 times too high for five of nine films with much La or Zr, and only 0.4 to 0.6 of the four highest measured constants, those of Nb₂O₅, SrTa₂O₆, LaLuO₃ and a bismuth borate.", "electronic_dielectric_constant": 4.5, "static_dielectric_constant": 13.8, "mean_born_charges_e": {"In": 3.21, "O": -2.13, "Zn": 2.1}}, "notes_on_the_results": {"remarks": ["1 of the 6 melts showed Bragg peaks at first, and ended amorphous only when cooled again, faster."]}, "run_times": ["r²SCAN+rVV10 relaxation, perturbation theory with a field and Allen–Feldman sums in our DFT code (98 atoms): 751 s on 16 vCPUs (AMD EPYC)."]}